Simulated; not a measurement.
{"formula": "Sr3Ni2Zn2P4", "space_group": "P-3m1", "property": "Bader charges", "method": {"name": "r²SCAN, with Bader's analysis of the density", "program": "our DFT code", "known_error": "In our tests on over 100 crystals, our DFT code's and VASP's mean charges of an element differed by 0.01 e in the median, and by about 0.3 e at most, in perchlorates, where our DFT code's match a calculation with all the electrons."}, "notes": ["Sites are numbered by element in the order of the structure's list, and are given only where an element's atoms differ by 0.05 e or more.", "A Bader charge is not an oxidation state: in a salt it's usually smaller, and in an alloy it also counts how the atoms share the space.", "Our own script averages the atoms' charges, and gives any maximum of the density on a bond between two like atoms of a non-metal or metalloid to those atoms.", "Electrons between the atoms, as in an electride, count as an atom's unless the density has a maximum there."], "caution": "The crystal's structure or ground state is in some doubt; see the notes after the results.", "values": {"mean_charges_e": {"Sr": 1.4, "Ni": -0.21, "Zn": 0.62, "P": -1.26}, "charges_of_unlike_sites_e": {"P1": -1.33, "P2": -1.18}, "mean_basin_volumes_Å3": {"Sr": 18.3, "Ni": 17.2, "Zn": 13.9, "P": 25.8}}, "structure": {"cell": {"a": 3.979, "c": 16.094}, "sites": [["Sr", "1a", 0, 0, 0], ["Sr", "2c", 0, 0, 0.2761], ["Ni", "2d", "1/3", "2/3", 0.138], ["Zn", "2d", "1/3", "2/3", 0.557], ["P", "2d", "1/3", "2/3", 0.3999], ["P", "2d", "1/3", "2/3", 0.8614]], "relaxed_in": "r²SCAN", "starting_structure": "a calculated one from the Alexandria database"}, "ground_state": {"method": "r²SCAN", "program": "our DFT code", "energy_above_hull_meV_per_atom": 52, "magnetic_order": "ferromagnetic", "kind_of_order_is_decided_in_this_method": false}, "notes_on_the_results": {"notes": ["The remaining notes are on the crystal's structure and ground state.", "The magnetic order is undecided, since the lowest states are too close to rank with confidence. DFT often gives a metal weak moments that the real one lacks, so this one's may not be real."]}, "run_times": {"this_property": ["Our DFT code, r²SCAN single point with Bader charges (11 atoms, 588 k-points, spin-polarised): 34 s on 16 vCPUs (AMD EPYC)."]}}